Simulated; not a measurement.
{"formula": "KY(CO3)2", "space_group": "C2/c", "property": "orbital make-up of the electronic states", "method": {"name": "r²SCAN, with Löwdin's projections of the states", "program": "our DFT code", "known_error": "In our tests on 61 crystals, our DFT code and VASP agreed within 0.05 eV on a centre and 1 point on a share nine times in ten, but another choice of orbitals often changes a share by 10 to 60% of itself, and typically moves a centre by 0.1 eV, or by 0.3 for an early metal's d and 0.7 for a metal's p."}, "notes": ["Our DFT code projects the states on free atoms' orbitals, made orthogonal by Löwdin's method, and our own script averages over energy, so counts and shares are approximate.", "A shell's centre is the mean energy of the middle 80% of its filled states, over all its element's atoms, and its marks are the means around their 10% and 90% points. Its count includes its share of the bonds, so a formally empty shell has one too.", "What a shell has below the lowest energy that is counted, as in the 2s bands of N, O and F, is left out, so its count can be short.", "Energies are from the valence-band top, and states are counted down to −12 eV, or −17 for K 3p. A shell may have gaps between its marks, so its centre is a mean and needn't be a level. Weight in a distant band can pull a mark far out, and the centre too.", "The shares of the highest filled and the lowest empty state are means over any states that are degenerate with them. Those within 0.3 eV can differ, since a flatter band nearby can outweigh that state.", "The rest of the states lies in shells that aren't named, such as most elements' outer s, or in no orbital, as between the atoms. Most metals' empty p shells aren't projected on, so their neighbours' counts and shares take in part of that weight.", "The d shell of Y is wide enough to take in part of the neighbours' states, so its weight in the filled states can be too high.", "The remaining notes are on the crystal's structure and ground state.", "The gap in r²SCAN is typically 20 to 30% too narrow, by our tests."], "values": {"filled_shells": {"K 3p": {"electrons_per_atom": 6.0, "centre_eV": -11.41, "lower_mark_eV": -11.5, "upper_mark_eV": -11.3}, "Y 4d": {"electrons_per_atom": 1.1, "centre_eV": -4.07, "lower_mark_eV": -7.7, "upper_mark_eV": -1.0}, "C 2p": {"electrons_per_atom": 1.4, "centre_eV": -5.94, "lower_mark_eV": -6.6, "upper_mark_eV": -5.3}, "O 2p": {"electrons_per_atom": 4.8, "centre_eV": -3.1, "lower_mark_eV": -7.1, "upper_mark_eV": -0.7}}, "shares_within_0.3_eV_of_the_valence_band_top_percent": {"O 2p": 98, "Y 4d": 1, "the rest": 1}, "shares_within_0.3_eV_of_the_conduction_band_bottom_percent": {"Y 4d": 58, "C 2p": 30, "O 2p": 9, "the rest": 3}, "shares_of_the_highest_filled_state_percent": {"O 2p": 98, "Y 4d": 2, "the rest": 1}, "shares_of_the_lowest_empty_state_percent": {"Y 4d": 62, "C 2p": 30, "O 2p": 6, "the rest": 2}}, "structure": {"cell": {"a": 8.388, "b": 9.565, "c": 6.908, "beta": 110.18}, "sites": [["K", "4e", 0, 0.1234, 0.25], ["Y", "4e", 0, 0.5945, 0.25], ["C", "8f", 0.2311, 0.3756, 0.2549], ["O", "8f", 0.0848, 0.3826, 0.105], ["O", "8f", 0.1739, 0.2302, 0.7233], ["O", "8f", 0.2317, 0.0212, 0.619]], "relaxed_in": "r²SCAN", "starting_structure": "a calculated one from the Materials Project"}, "ground_state": {"method": "r²SCAN", "program": "our DFT code", "energy_above_hull_meV_per_atom": 0, "magnetic_order": "none"}, "notes_on_the_results": {"notes": ["The highest energy at which K 3p holds most of the states is −11.33 eV, and the next band begins 2.75 eV above that."]}, "run_times": {"this_property": ["Our DFT code, r²SCAN single point with density of states (20 atoms, 4×4×4 k-mesh, 9×9×9 k-mesh for the density of states): 43 s on 16 vCPUs (Intel Xeon)."]}}